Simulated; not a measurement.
{"formula": "LiRuBr6", "space_group": "C2/m", "property": "relaxed structure and formation energy", "method": {"name": "r²SCAN+rVV10", "program": "dft", "known_error": "On layered crystals in our tests, it missed measured formation enthalpies by 0.08 eV per atom and volumes by 1.9% on average. Its competing phases and elements may have used any of our builds. Put on one zero, their energies agreed within 0.13 meV per atom in nine of ten, but about one magnetic run in fifty ended in another state."}, "notes": ["The hull is built from a list of measured and predicted phases of these elements, in the same method. Most of those were relaxed by a learned potential and then loosely by DFT, which in a few left the potential's cell as it was.", "In our tests the cohesive energies of 22 transition metals missed by 0.4 eV per atom on average, and a compound carries its elements' errors in proportion.", "A label such as Br1 counts that element's sites, in the structure's order.", "The formation energy is relative to bcc Li, hcp Ru and solid Br₂.", "Our list of phases has no other structure of this formula, so none was compared.", "Its gap is called direct or indirect in the zone of the magnetic cell, which is twice as large as the crystal's primitive cell and folds its bands.", "Without a U, the gap in r²SCAN+rVV10 of a compound with moments on an open d shell can be several times too narrow.", "The calculation leaves out spin–orbit coupling, which is strong on Ru, and can change or remove the moments, and with them the order and any gap.", "r²SCAN+rVV10 can choose the wrong magnetic order, or give one to a crystal that really has none."], "values": {"formation_energy_eV_per_atom": -0.605, "energy_above_hull_meV_per_atom": 43, "cohesive_energy_eV_per_atom": 2.76, "band_gap_eV": 0.37, "gap_is_direct": false, "least_direct_gap_eV": 0.41, "density_g_per_cm3": 4.58, "volume_Å3_per_atom": 26.62, "magnetic_order": "antiferromagnetic", "kind_of_order_is_decided_in_this_method": true, "net_moment_μB_per_formula_unit": 0.0, "dimensions_of_bonding": 2, "is_polar": false, "nearest_neighbours_Å": {"Ru–Br": 2.44, "Li–Br": 2.58}, "neighbours": {"Li": "6 Br (4 at 2.58 and 2 at 2.92 Å) [LiBr₆ octahedron, uneven bonds, angles 86 to 94°]", "Ru": "6 Br (2 at 2.44 and 4 at 2.48 Å) [RuBr₆ octahedron]", "Br1": "1 Ru at 2.44 Å and 1 Li at 2.92 Å", "Br2": "1 Ru at 2.48 Å and 1 Li at 2.58 Å"}, "shortest_distances_of_other_pairs_Å": {"Li–Ru": 3.62}, "lowest_mixture_of_other_formulas": [{"formula": "RuBr4", "space_group": "Pbca", "share_of_atoms": 0.625, "formation_energy_eV_per_atom": -0.344, "structure_is_by_analogy": true}, {"formula": "LiBr", "space_group": "Fm-3m", "share_of_atoms": 0.25, "formation_energy_eV_per_atom": -1.736, "structure_is_from": "the Materials Project"}, {"formula": "Br2", "share_of_atoms": 0.125}], "energy_above_that_mixture_meV_per_atom": 43}, "structure": {"cell": {"a": 6.527, "b": 10.972, "c": 6.409, "beta": 111.87}, "sites": [["Li", "2a", 0, 0, 0], ["Ru", "2d", 0, 0.5, 0.5], ["Br", "4i", 0.2708, 0, 0.7266], ["Br", "8j", 0.2359, 0.339, 0.7446]], "relaxed_in": "r²SCAN+rVV10", "before_relaxation": {"source": "a calculated one from the Alexandria database", "space_group": "C2/m", "cell": {"a": 6.804, "b": 11.96, "c": 6.747, "beta": 114.78}, "sites": [["Li", "2a", 0, 0, 0], ["Ru", "2d", 0, 0.5, 0.5], ["Br", "4i", 0.2842, 0, 0.7157], ["Br", "8j", 0.2398, 0.351, 0.7427]]}}, "notes_on_the_results": {"notes": ["DFT reaches this structure both by itself and after a learned potential has taken the relaxation's first steps. No distortion of lower symmetry was looked for, except any that an order of spins or orbitals brings, so the crystal may be unstable against one.", "Through its 6 Br, Li shares edges with 2 Ru, and corners with 2 Ru. Through its 6 Br, Ru shares edges with 2 Li, and corners with 2 Li.", "The strongest bonds, judged by their lengths, form layers, and the shortest contact between those is Br–Br at 3.73 Å."]}, "run_times": {"relaxation_and_ground_state": ["The learned potential PET-MAD, first guess at the structure, which DFT may not use (8 atoms): 7 s on 4 vCPUs (AMD EPYC).", "r²SCAN+rVV10 single point, 9 runs (8 atoms): from 9 s (84 k-points, light settings) to 18 s (80 k-points, spin-polarised, light settings) on 4 vCPUs (Intel Xeon), summing to 2.2 min.", "r²SCAN+rVV10 single point, 10 runs (spin-polarised): from 5 s to 12 s (both of those: 16 atoms, 40 k-points, light settings) on 16 vCPUs (Intel Xeon), summing to 88 s.", "r²SCAN+rVV10 relaxation, 5 runs (spin-polarised): from 7 s (8 atoms, 40 k-points, 2 steps) to 29 s (16 atoms, 90 k-points, 5 steps) on 16 vCPUs (Intel Xeon), summing to 87 s.", "r²SCAN+rVV10 single point with band energies, 2 runs (16 atoms, 90 k-points, spin-polarised): 26 s (bands at 33 k-points) and 39 s (bands at 90 k-points) on 16 vCPUs (Intel Xeon).", "Together these used 73 vCPU-minutes."]}}